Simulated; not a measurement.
{"formula": "Mg10Ag3Ga3", "space_group": "P-62m", "property": "electric field gradients and quadrupole couplings", "method": {"name": "r²SCAN", "program": "dft", "known_error": "In our tests on 74 crystals, 83 quadrupole couplings of various elements lay typically 10% from the measured ones, and within 25% four times in five, though small ones can be far off."}, "notes": ["The gradients are for atoms at rest. Vzz is the tensor's principal value of largest size. A coupling is the size of eQVzz/h, for the isotope's tabulated quadrupole moment Q (Stone, IAEA, INDC(NDS)-0833, 2021). A site's number counts its element's sites in the structure's order."], "caution": "Some of these results are doubtful; see the notes after them.", "structure": {"cell": {"a": 8.046, "c": 5.653}, "sites": [["Mg", "3f", 0.2439, 0, 0], ["Mg", "3g", 0.742, 0, 0.5], ["Mg", "4h", "1/3", "2/3", 0.253], ["Ag", "3f", 0.6019, 0, 0], ["Ga", "3g", 0.3907, 0, 0.5]], "relaxed_in": "r²SCAN", "starting_structure": "a calculated one from the Alexandria database"}, "values": {"sites": {"Mg1": {"Vzz_1e21_V_per_m2": -1.37, "asymmetry": 0.5, "isotope": "25Mg", "quadrupole_coupling_size_MHz": 6.61, "highest_NQR_line_MHz": 1.9}, "Mg2": {"Vzz_1e21_V_per_m2": -1.15, "asymmetry": 0.05, "isotope": "25Mg", "quadrupole_coupling_size_MHz": 5.52, "highest_NQR_line_MHz": 1.65}, "Mg3": {"Vzz_1e21_V_per_m2": -0.62, "asymmetry": 0.0, "isotope": "25Mg", "quadrupole_coupling_size_MHz": 3.0, "highest_NQR_line_MHz": 0.901}, "Ag": {"Vzz_1e21_V_per_m2": -1.74, "asymmetry": 0.07}, "Ga": {"Vzz_1e21_V_per_m2": 6.02, "asymmetry": 0.38, "Vzz_axis": "along c", "isotope": "69Ga", "quadrupole_coupling_size_MHz": 24.9, "highest_NQR_line_MHz": 12.7}}}, "ground_state": {"method": "r²SCAN", "program": "dft", "energy_above_hull_meV_per_atom": 22, "magnetic_order": "none"}, "notes_on_the_results": {"notes": ["By Löwdin's projections, Ga's p orbital along the axis of Vzz holds 1.16 electrons, and the two across it 1.28 each on average. These counts move charge from anions to cations, so they compare only between sites with like neighbours, and to about 0.03 electron. In our tests an imbalance of under 0.2 electron followed the gradient poorly.", "At Mg1, Mg2, Mg3 and Ag, a coarser mesh of k-points may change the gradient by up to a quarter, or by 0.04 × 10²¹ V/m² where it is small."]}, "run_times": {"this_property": ["r²SCAN single point with electric field gradients (16 atoms, 704 k-points): 22 s on 16 vCPUs (AMD EPYC).", "r²SCAN single point with electric field gradients (16 atoms, 324 k-points): 40 s on 4 vCPUs (AMD EPYC).", "r²SCAN single point (16 atoms, 324 k-points): 81 s on 4 vCPUs (AMD EPYC).", "Together these used 14 vCPU-minutes."]}}